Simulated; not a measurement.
{"material": "amorphous SiO₂/largely crystalline HfO₂ with an oxide layer of Ra, at 3.6×10¹⁴ cations/cm²", "family": "thinner and thicker dipole layers between amorphous silica and largely crystalline hafnia", "design": {"dopant": "Ra", "codopant": null, "share": 50, "cations": 4}, "added_cations_1e14_per_cm2": {"Ra": 3.63}, "method": "Learned potentials made this structure. NEP89 quenched the two films, and PET-MAD relaxed them, and then, with every mass set to 25 u, melted the middle of the stack at 5000 K, held it at 3200 K for 4.5 ps, cooled it to 1400 K in 9 ps and then to 100 K, and relaxed it. r²SCAN at 500 eV (PAW, Γ point, dipole correction) then relaxed it for up to 12 steps, towards 0.12 eV/Å. Atoms tagged 0 stayed where the potentials put them, and those tagged 2 moved as one body. The undoped stacks' and crystalline oxides' values were calculated beforehand in the DFT code, with the same PAW files. A threshold shift is the vacuum step of a blank, which is the same stack with a layer of HfO₂, less this stack's. The blank's layer has as many cations as this one. What HSE06 adds to the blank is taken from a blank with eight. No cell was tested for whether bonds still join the silica to the hafnia.", "check_against_measurements": "At this dose the method failed its check. With La, Al and Y, mean shifts from the blank were 0.165 V off, where predicting no shift gives 0.166, though the three came out in the measured order. From the stack with no layer, which wasn't the check's zero, they were 0.05 V off. The measured values were interpolated or scaled from other doses, and the other elements and quantities are unchecked at this one. No measured shift was compared for Ra.", "limits": "There is no silicon channel, gate metal or fixed charge, and the layer was put at the interface by hand. The potentials have no explicit long-range electrostatics. PET-MAD's energies favour large dipoles more than r²SCAN's do, so it probably exaggerates differences between layers. The slab's free faces can set its gap. The melt's height is fixed by an assumed volume for each oxide, which the added thickness mostly repeats.", "note": "This is one small glass. Its step scatters from glass to glass by 0.6 to 1.2 V, depending on the layer, so only the mean of many is a prediction. A state's shares are as the DFT code divides it among the atoms, and another division would give other shares.", "zero_of_the_shifts": "The blank only adds HfO₂ to HfO₂, which should shift nothing, yet its vacuum step lies 0.21 ± 0.05 V from that of the stack with no layer, for an unknown cause. So the zero of these shifts is unsure by about that much, and those from the blank were mostly more negative than the measured ones.", "threshold_shift_of_all_cells_V": {"mean": -0.875, "standard_error": 0.082, "cells": 128, "mean_from_the_stack_with_no_layer": -0.662}, "r2SCAN": {"vacuum_step_hafnia_less_silica_eV": -0.566, "slab_gap_eV": 4.124, "highest_filled_state_shares": {"O": 0.93, "Si": 0.0, "Hf": 0.04, "Ra": 0.02}, "lowest_empty_state_shares": {"O": 0.63, "Si": 0.08, "Hf": 0.12, "Ra": 0.17}, "threshold_shift_V": -1.105, "largest_force_left_eV_per_angstrom": 0.152, "dopants": {"Ra": {"effective_coordination_number": 5.15, "oxygen_bond_angstrom": 2.746, "share_of_its_oxygens_on_Si": 0.56, "share_of_its_oxygens_on_Hf": 0.61}}, "Si_O_Si_bridges": 45, "oxygens_on_one_Si": 6, "O_O_bonds": 0}, "structure_from_the_learned_potentials": {"cell_angstrom": [10.5, 10.5, 28.0], "elements": "O Si O O O O O O O O O O O Si Si Si O O Si Si O O O O Si Si O Si Si O Si O Si O O O O Si O Si Si O O O Si O O O O O Si O O O O O O O Si O Si O Si O O Si Si Si Si O O O Hf O O Hf Hf O O O O O O O O O O O O Hf O O O Hf O Hf O O O O O O Hf O Hf O O Hf Hf Hf O O Hf O O O Hf Hf O O O O Hf O Hf Hf O Hf O Hf O Hf O O Hf Hf O O O Hf O O O Hf O Ra O O O Ra Ra Ra", "tags": "01100111000100001100110111110001100100111000001010010110000111100011001111121122222111212221111211212221112211212222112211212122112221122211121211111111", "positions_angstrom": [[9.02, 7.674, 5.931], [8.883, 8.904, 12.015], [3.356, 7.538, 10.659], [6.569, 7.898, 8.54], [5.704, 0.952, 7.582], [2.901, 7.768, 13.281], [5.899, 3.943, 11.955], [2.34, 1.625, 9.82], [7.184, 9.766, 5.993], [5.627, 4.313, 5.365], [6.888, 3.154, 7.249], [1.748, 4.193, 10.85], [9.786, 10.264, 5.89], [10.114, 6.482, 6.269], [3.222, 9.884, 6.211], [6.782, 3.162, 5.621], [8.492, 5.246, 14.222], [1.01, 7.771, 15.35], [4.653, 4.762, 6.63], [9.652, 3.538, 5.905], [5.545, 5.903, 10.124], [9.98, 9.941, 12.419], [3.261, 10.345, 7.763], [5.676, 2.637, 9.66], [6.037, 5.534, 11.589], [2.057, 7.755, 9.673], [1.846, 9.386, 9.608], [8.787, 6.001, 12.872], [9.175, 4.836, 8.527], [6.327, 1.685, 5.13], [5.993, 0.391, 6.058], [6.687, 10.002, 9.986], [4.029, 7.778, 12.095], [0.166, 2.249, 5.764], [3.303, 5.57, 6.206], [10.239, 5.401, 12.273], [5.41, 5.811, 7.596], [2.508, 6.942, 6.623], [4.884, 9.186, 11.976], [5.292, 2.591, 11.226], [7.683, 8.907, 9.236], [2.224, 7.022, 8.215], [3.272, 8.268, 6.13], [9.987, 6.098, 7.861], [8.67, 9.215, 6.421], [1.891, 0.118, 5.589], [8.607, 8.38, 10.474], [4.352, 3.371, 7.467], [7.408, 9.62, 12.475], [10.084, 5.055, 5.458], [0.534, 0.724, 6.293], [9.882, 4.525, 9.922], [1.067, 7.062, 5.911], [1.36, 2.067, 12.402], [5.052, 6.505, 12.499], [8.748, 9.251, 8.043], [8.274, 3.358, 5.049], [9.363, 3.619, 7.488], [5.638, 2.512, 8.055], [3.75, 2.707, 11.618], [6.181, 10.107, 11.536], [7.582, 5.862, 11.779], [0.511, 5.258, 10.821], [4.597, 10.316, 5.49], [0.81, 0.624, 7.922], [6.348, 6.304, 8.796], [2.163, 2.611, 11.171], [2.611, 7.753, 14.928], [2.168, 0.381, 8.812], [7.698, 5.417, 8.791], [9.004, 7.603, 13.0], [0.934, 6.774, 10.394], [0.214, 7.856, 17.359], [0.596, 6.167, 18.437], [7.413, 8.941, 19.279], [2.096, 0.834, 22.518], [2.18, 10.289, 18.805], [3.726, 6.212, 18.605], [3.845, 7.233, 22.95], [3.845, 10.04, 22.891], [7.344, 10.042, 22.898], [7.347, 1.983, 22.949], [3.846, 4.791, 22.896], [7.36, 0.99, 19.226], [7.386, 3.75, 19.328], [5.769, 6.541, 17.117], [9.086, 4.837, 20.942], [9.032, 9.088, 17.123], [9.094, 7.559, 21.134], [9.095, 0.837, 22.521], [5.594, 10.085, 20.937], [3.928, 2.759, 15.485], [2.092, 8.652, 17.611], [5.618, 10.384, 18.823], [0.136, 8.86, 19.218], [2.096, 6.085, 22.523], [7.359, 6.231, 19.086], [5.786, 9.048, 17.27], [9.084, 10.086, 20.936], [5.725, 1.32, 17.266], [7.343, 4.793, 22.904], [5.594, 4.837, 20.941], [5.597, 0.836, 22.522], [5.745, 3.828, 17.345], [5.57, 5.176, 18.816], [4.002, 8.927, 19.204], [3.845, 1.981, 22.948], [0.346, 3.422, 21.422], [0.368, 2.327, 17.47], [2.138, 4.935, 18.87], [2.093, 4.833, 20.94], [9.064, 3.739, 17.29], [3.847, 8.671, 21.419], [2.096, 2.306, 21.131], [5.596, 7.558, 21.137], [2.093, 10.082, 20.935], [4.069, 7.883, 17.319], [9.154, 5.098, 18.751], [0.343, 10.041, 22.888], [0.346, 7.233, 22.948], [3.878, 0.947, 19.001], [8.962, 1.241, 17.28], [0.346, 8.67, 21.418], [0.384, 0.885, 18.945], [7.346, 3.426, 21.425], [9.098, 10.334, 18.841], [7.347, 7.235, 22.951], [3.846, 3.422, 21.422], [0.311, 3.72, 19.274], [7.367, 2.441, 17.822], [0.347, 1.982, 22.947], [9.094, 6.087, 22.526], [5.598, 2.309, 21.136], [9.027, 6.55, 17.184], [7.392, 7.696, 17.683], [5.596, 6.086, 22.526], [9.096, 2.31, 21.134], [0.344, 4.791, 22.893], [3.544, 8.942, 15.526], [3.888, 2.429, 17.442], [3.898, 3.706, 19.228], [2.095, 7.556, 21.133], [2.023, 3.72, 17.3], [7.345, 8.676, 21.422], [0.331, 2.149, 15.47], [0.549, 4.663, 14.837], [3.255, 6.467, 15.714], [5.85, 1.186, 11.861], [2.19, 1.127, 17.191], [5.414, 4.84, 14.953], [9.102, 0.36, 14.644], [2.702, 0.888, 14.326]]}, "structure_after_r2SCAN": {"cell_angstrom": [10.5, 10.5, 28.0], "elements": "O Si O O O O O O O O O O O Si Si Si O O Si Si O O O O Si Si O Si Si O Si O Si O O O O Si O Si Si O O O Si O O O O O Si O O O O O O O Si O Si O Si O O Si Si Si Si O O O Hf O O Hf Hf O O O O O O O O O O O O Hf O O O Hf O Hf O O O O O O Hf O Hf O O Hf Hf Hf O O Hf O O O Hf Hf O O O O Hf O Hf Hf O Hf O Hf O Hf O O Hf Hf O O O Hf O O O Hf O Ra O O O Ra Ra Ra", "tags": "01100111000100001100110111110001100100111000001010010110000111100011001111121122222111212221111211212221112211212222112211212122112221122211121211111111", "positions_angstrom": [[9.02, 7.674, 5.931], [8.96, 8.887, 11.997], [3.443, 7.546, 10.655], [6.569, 7.898, 8.54], [5.704, 0.952, 7.582], [3.278, 7.924, 13.306], [5.927, 3.943, 11.964], [2.405, 1.647, 9.754], [7.184, 9.766, 5.993], [5.627, 4.313, 5.365], [6.888, 3.154, 7.249], [1.831, 4.176, 10.755], [9.786, 10.264, 5.89], [10.114, 6.482, 6.269], [3.222, 9.884, 6.211], [6.782, 3.162, 5.621], [8.765, 5.202, 14.213], [1.79, 8.106, 15.423], [4.653, 4.762, 6.63], [9.652, 3.538, 5.905], [5.6, 5.853, 10.126], [10.166, 9.849, 12.199], [3.261, 10.345, 7.763], [5.698, 2.662, 9.652], [6.158, 5.509, 11.577], [2.127, 7.762, 9.688], [1.888, 9.387, 9.607], [8.957, 5.955, 12.837], [9.175, 4.836, 8.527], [6.327, 1.685, 5.13], [5.993, 0.391, 6.058], [6.829, 10.093, 9.933], [4.252, 7.829, 12.025], [0.166, 2.249, 5.764], [3.303, 5.57, 6.206], [10.402, 5.385, 12.252], [5.41, 5.811, 7.596], [2.508, 6.942, 6.623], [5.076, 9.22, 11.807], [5.34, 2.608, 11.226], [7.708, 8.893, 9.241], [2.224, 7.022, 8.215], [3.272, 8.268, 6.13], [9.987, 6.098, 7.861], [8.67, 9.215, 6.421], [1.891, 0.118, 5.589], [8.562, 8.294, 10.482], [4.352, 3.371, 7.467], [7.574, 9.732, 12.449], [10.084, 5.055, 5.458], [0.534, 0.724, 6.293], [9.926, 4.534, 9.904], [1.067, 7.062, 5.911], [1.357, 2.024, 12.276], [5.276, 6.576, 12.452], [8.748, 9.251, 8.043], [8.274, 3.358, 5.049], [9.363, 3.619, 7.488], [5.638, 2.512, 8.055], [3.788, 2.659, 11.599], [6.354, 10.178, 11.495], [7.724, 5.709, 11.786], [0.599, 5.245, 10.781], [4.597, 10.316, 5.49], [0.81, 0.624, 7.922], [6.348, 6.304, 8.796], [2.218, 2.603, 11.104], [3.364, 8.06, 14.961], [2.168, 0.381, 8.812], [7.698, 5.417, 8.791], [9.044, 7.567, 12.965], [1.013, 6.766, 10.385], [1.166, 8.247, 17.398], [1.566, 6.544, 18.432], [8.377, 9.33, 19.223], [3.119, 1.237, 22.455], [3.147, 10.67, 18.746], [4.708, 6.59, 18.539], [4.868, 7.636, 22.886], [4.868, 10.443, 22.827], [8.367, 10.445, 22.835], [8.37, 2.386, 22.885], [4.869, 5.194, 22.832], [8.372, 1.388, 19.17], [8.421, 4.127, 19.246], [6.726, 6.91, 17.067], [10.109, 5.24, 20.879], [9.998, 9.428, 17.17], [10.118, 7.962, 21.071], [10.118, 1.24, 22.457], [6.617, 10.488, 20.874], [4.954, 2.934, 15.436], [3.071, 9.044, 17.549], [6.616, 10.746, 18.758], [1.189, 9.291, 19.205], [3.119, 6.488, 22.459], [8.355, 6.617, 19.021], [6.736, 9.409, 17.196], [10.108, 10.489, 20.873], [6.73, 1.67, 17.252], [8.367, 5.196, 22.84], [6.618, 5.24, 20.878], [6.62, 1.238, 22.459], [6.713, 4.18, 17.293], [6.562, 5.545, 18.731], [4.998, 9.298, 19.143], [4.868, 2.384, 22.885], [1.37, 3.824, 21.359], [1.375, 2.699, 17.333], [3.135, 5.298, 18.794], [3.116, 5.236, 20.877], [10.108, 4.148, 17.21], [4.871, 9.074, 21.356], [3.12, 2.709, 21.068], [6.619, 7.961, 21.074], [3.116, 10.484, 20.872], [5.019, 8.246, 17.252], [10.152, 5.465, 18.709], [1.366, 10.444, 22.825], [1.37, 7.636, 22.885], [4.861, 1.311, 18.941], [9.957, 1.626, 17.176], [1.369, 9.073, 21.355], [1.374, 1.283, 18.864], [8.369, 3.829, 21.362], [10.09, 10.752, 18.761], [8.37, 7.638, 22.888], [4.87, 3.825, 21.359], [1.321, 4.097, 19.217], [8.369, 2.798, 17.737], [1.37, 2.385, 22.884], [10.117, 6.49, 22.462], [6.621, 2.712, 21.073], [10.01, 6.894, 17.106], [8.36, 8.074, 17.626], [6.62, 6.489, 22.463], [10.119, 2.713, 21.071], [1.368, 5.194, 22.83], [4.391, 9.253, 15.353], [4.883, 2.764, 17.379], [4.896, 4.098, 19.187], [3.119, 7.958, 21.07], [3.045, 4.085, 17.235], [8.368, 9.078, 21.359], [1.306, 2.646, 15.36], [0.901, 5.313, 15.015], [4.048, 6.826, 15.775], [5.951, 1.232, 11.844], [3.168, 1.467, 17.107], [6.101, 5.209, 14.954], [9.939, 1.315, 13.858], [3.454, 1.215, 14.374]]}, "run_times": ["melt and quench of 2 cells with the learned potential PET-MAD, 64 runs (152 atoms): 1,861 to 4,522 s each on 4 vCPUs (AMD EPYC, Intel Xeon).", "r²SCAN relaxation, 128 runs (152 atoms): 225 to 1,373 s each on 16 vCPUs (AMD EPYC, Intel Xeon).", "HSE06 single point, 4 runs (152 atoms): 377 to 443 s each on 16 vCPUs (AMD EPYC)."]}